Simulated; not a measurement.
{"formula": "Ru2TiGe", "space_group": "Fm-3m", "property": "formation and cohesive energy", "units": {"formation energy": "eV per atom", "cohesive energy": "eV per atom"}, "notes": ["These energies are for 0 K, without zero-point motion, and without spin–orbit coupling unless their method names it.", "The starting structure is a calculated one from the Materials Cloud three-dimensional crystals database, as copied in the data set Massive Atomic Diversity, with 4 atoms in the primitive cell.", "A method without structure_from relaxed the crystal itself. Its time sums all of its runs on this crystal, with any search of magnetic orders. A method with structure_from starts from that ground state, whose runs its time leaves out, and so does one with relaxed_again_from, which then relaxes the crystal by its own method. Runs on elements and free atoms, which many crystals share, are mostly left out too. Machines differ, so like runs' times can differ severalfold. K-points are counted before symmetry."], "calculated": {"learned potentials": [{"method": "MACE-MPA-0 (a learned potential that was trained on PBE), at its own relaxed structure and not DFT's", "program": "UPET 0.3.1; MACE 0.3.16; ASE 3.30", "values": {"formation energy": -0.697}, "vCPU_hours": 0.39, "longest_run": "The learned potentials MACE-MPA-0, PET-MAD, PET-OMat and PET-OMATPES, relaxation in each (40 atoms): 77 s on 4 vCPUs (Intel Xeon)", "time_is_shared_with": ["PET-MAD", "PET-OMATPES", "PET-OMat"]}, {"method": "PET-MAD (a learned potential that was trained on r²SCAN), at its own relaxed structure and not DFT's", "program": "UPET 0.3.1; MACE 0.3.16; ASE 3.30", "values": {"formation energy": -0.786}, "vCPU_hours": 0.39, "longest_run": "The learned potentials MACE-MPA-0, PET-MAD, PET-OMat and PET-OMATPES, relaxation in each (40 atoms): 77 s on 4 vCPUs (Intel Xeon)", "time_is_shared_with": ["PET-OMATPES", "PET-OMat", "MACE-MPA-0"]}, {"method": "PET-OMat (a learned potential that was trained on PBE), at its own relaxed structure and not DFT's", "program": "UPET 0.3.1; MACE 0.3.16; ASE 3.30", "values": {"formation energy": -0.684}, "vCPU_hours": 0.39, "longest_run": "The learned potentials MACE-MPA-0, PET-MAD, PET-OMat and PET-OMATPES, relaxation in each (40 atoms): 77 s on 4 vCPUs (Intel Xeon)", "time_is_shared_with": ["PET-MAD", "PET-OMATPES", "MACE-MPA-0"]}, {"method": "PET-OMATPES (a learned potential that was trained on r²SCAN), at its own relaxed structure and not DFT's", "program": "UPET 0.3.1; MACE 0.3.16; ASE 3.30", "values": {"formation energy": -0.761}, "vCPU_hours": 0.39, "longest_run": "The learned potentials MACE-MPA-0, PET-MAD, PET-OMat and PET-OMATPES, relaxation in each (40 atoms): 77 s on 4 vCPUs (Intel Xeon)", "time_is_shared_with": ["PET-MAD", "PET-OMat", "MACE-MPA-0"]}], "the local density approximation": [{"method": "LDA", "program": "our DFT code", "notes": ["Its PAW files were made for PBE, and in tests two programs' LDA formation energies typically differed by 0.01 eV per atom, and by 0.02 in oxides."], "values": {"formation energy": -0.719}, "vCPU_hours": 0.039, "longest_run": "Our DFT code, LDA relaxation (4 atoms, 16×16×16 k-mesh, 2 steps): 6 s on 4 vCPUs (AMD EPYC)"}], "GGAs": [{"method": "AM05", "program": "VASP 6.6.1", "values": {"formation energy": -0.721}}, {"method": "BLYP", "program": "our DFT code", "values": {"formation energy": -0.569}, "vCPU_hours": 0.044, "longest_run": "Our DFT code, BLYP relaxation (4 atoms, 15×15×15 k-mesh, 4 steps): 7 s on 4 vCPUs (AMD EPYC)"}, {"method": "PBE", "program": "VASP 6.6.1", "values": {"formation energy": -0.677}}, {"method": "PBE", "program": "our DFT code", "values": {"formation energy": -0.681}, "vCPU_hours": 0.041, "longest_run": "Our DFT code, PBE relaxation (4 atoms, 16×16×16 k-mesh, 4 steps): 8 s on 4 vCPUs (AMD EPYC)"}, {"method": "PBEsol", "program": "our DFT code", "values": {"formation energy": -0.719}, "vCPU_hours": 0.039, "longest_run": "Our DFT code, PBEsol relaxation (4 atoms, 16×16×16 k-mesh, 4 steps): 6 s on 4 vCPUs (AMD EPYC)"}, {"method": "PBEsol", "program": "VASP 6.6.1", "values": {"formation energy": -0.716}}, {"method": "revPBE", "program": "our DFT code", "values": {"formation energy": -0.668}, "vCPU_hours": 0.038, "longest_run": "Our DFT code, revPBE relaxation (4 atoms, 16×16×16 k-mesh, 4 steps): 7 s on 4 vCPUs (AMD EPYC)"}, {"method": "RPBE", "program": "our DFT code", "values": {"formation energy": -0.663}, "vCPU_hours": 0.041, "longest_run": "Our DFT code, RPBE single point with band energies (4 atoms, 9×9×9 k-mesh, bands at 413 k-points): 7 s on 4 vCPUs (AMD EPYC)"}], "GGAs with dispersion forces": [{"method": "BEEF-vdW", "program": "VASP 6.6.1", "values": {"formation energy": -0.686}}, {"method": "optB86b-vdW", "program": "VASP 6.6.1", "values": {"formation energy": -0.697}}, {"method": "optB88-vdW", "program": "VASP 6.6.1", "values": {"formation energy": -0.666}}, {"method": "PBE+D3", "program": "our DFT code", "values": {"formation energy": -0.747}, "vCPU_hours": 0.041, "longest_run": "Our DFT code, PBE+D3 relaxation (4 atoms, 16×16×16 k-mesh, 4 steps): 7 s on 4 vCPUs (AMD EPYC)"}, {"method": "rev-vdW-DF2", "program": "VASP 6.6.1", "values": {"formation energy": -0.683}}, {"method": "revPBE+D3", "program": "our DFT code", "values": {"formation energy": -0.798}, "vCPU_hours": 0.042, "longest_run": "Our DFT code, revPBE+D3 relaxation (4 atoms, 16×16×16 k-mesh, 4 steps): 7 s on 4 vCPUs (AMD EPYC)"}, {"method": "rVV10", "program": "VASP 6.6.1", "values": {"formation energy": -0.626}}, {"method": "vdW-DF-cx", "program": "VASP 6.6.1", "values": {"formation energy": -0.716}}, {"method": "vdW-DF2", "program": "VASP 6.6.1", "values": {"formation energy": -0.523}}, {"method": "vdW-DF3-opt2", "program": "VASP 6.6.1", "values": {"formation energy": -0.685}}, {"method": "BEEF-vdW, with its ensemble's spread", "program": "VASP 6.6.1", "relaxed_again_from": "r²SCAN", "uncertainty_of_the_calculation": {"formation energy": 0.09}, "values": {"formation energy": -0.686}}], "meta-GGAs": [{"method": "LAK", "program": "VASP 6.6.1", "values": {"formation energy": -0.792}, "notes_on_the_results": {"notes": ["Its formation energy is from hcp Ru (space group P6_3/mmc), ω-Ti (space group P6/mmm, ferrimagnetic in LAK, unlike the real metal; LAK puts this form 16 meV per atom lower than hcp Ti) and Ge (space group Fd-3m)."]}}, {"method": "MS2", "program": "VASP 6.6.1", "values": {"formation energy": -0.819}}, {"method": "OFR2", "program": "VASP 6.6.1", "notes": ["In our tests this functional took one or more elements, which it isn't run on, to energies that seem too low by over 0.1 eV per atom. A compound could do the same."], "values": {"formation energy": -0.707}}, {"method": "revTPSS", "program": "VASP 6.6.1", "notes": ["In our tests this functional took one or more elements, which it isn't run on, to energies that seem too low by over 0.1 eV per atom. A compound could do the same."], "values": {"formation energy": -0.777}}, {"method": "r²SCAN", "program": "our DFT code", "values": {"formation energy": -0.764, "cohesive energy": 6.05}, "vCPU_hours": 0.069, "longest_run": "Our DFT code, r²SCAN relaxation (4 atoms, 16×16×16 k-mesh, 4 steps): 14 s on 4 vCPUs (Intel Xeon 6975P-C)", "notes_on_the_results": {"notes": ["Its formation energy is from hcp Ru (space group P6_3/mmc), ω-Ti (space group P6/mmm, lower in r²SCAN than its usual form) and Ge (space group Fd-3m)."]}}, {"method": "r²SCAN", "program": "VASP 6.6.1", "values": {"formation energy": -0.766, "cohesive energy": 6.04}, "notes_on_the_results": {"notes": ["Its formation energy is from hcp Ru (space group P6_3/mmc), ω-Ti (space group P6/mmm, lower in r²SCAN than its usual form) and Ge (space group Fd-3m)."]}}, {"method": "r²SCAN", "program": "ABINIT 10.8.3", "values": {"formation energy": -0.754}, "notes_on_the_results": {"notes": ["Its formation energy is from hcp Ru (space group P6_3/mmc), ω-Ti (space group P6/mmm, lower in r²SCAN than its usual form) and Ge (space group Fd-3m)."]}}, {"method": "r²SCAN+D3", "program": "our DFT code", "values": {"formation energy": -0.796}, "vCPU_hours": 0.054, "longest_run": "Our DFT code, r²SCAN+D3 relaxation (4 atoms, 16×16×16 k-mesh, 4 steps): 10 s on 4 vCPUs (AMD EPYC)"}, {"method": "r²SCAN+D4", "program": "our DFT code", "values": {"formation energy": -0.778}, "vCPU_hours": 0.044, "longest_run": "Our DFT code, r²SCAN+D4 relaxation (4 atoms, 16×16×16 k-mesh, 4 steps): 10 s on 4 vCPUs (AMD EPYC)"}, {"method": "r²SCAN+rVV10", "program": "our DFT code", "values": {"formation energy": -0.779, "cohesive energy": 6.37}, "vCPU_hours": 0.1, "longest_run": "Our DFT code, r²SCAN+rVV10 relaxation (4 atoms, 16×16×16 k-mesh, 4 steps): 15 s on 16 vCPUs (Intel Xeon)", "notes_on_the_results": {"notes": ["Its formation energy is from hcp Ru (space group P6_3/mmc), ω-Ti (space group P6/mmm, lower in r²SCAN+rVV10 than its usual form) and Ge (space group Fd-3m)."]}}, {"method": "r²SCAN-L", "program": "VASP 6.6.1", "notes": ["In our tests this functional took one or more elements, which it isn't run on, to energies that seem too low by over 0.1 eV per atom. A compound could do the same."], "values": {"formation energy": -0.682}}, {"method": "SCAN", "program": "VASP 6.6.1", "values": {"formation energy": -0.855}, "notes_on_the_results": {"notes": ["Its formation energy is from hcp Ru (space group P6_3/mmc), ω-Ti (space group P6/mmm, ferrimagnetic in SCAN, unlike the real metal; SCAN puts this form 27 meV per atom lower than hcp Ti) and Ge (space group Fd-3m)."]}}], "hybrid functionals": [{"method": "B3LYP", "program": "our DFT code", "values": {}, "vCPU_hours": 1.1, "longest_run": "Our DFT code, B3LYP single point (4 atoms, 432 k-points, spin-polarised): 1.8 min on 16 vCPUs (AMD EPYC)"}, {"method": "HSE06", "program": "our DFT code", "values": {"formation energy": -0.982}, "vCPU_hours": 0.59, "longest_run": "Our DFT code, HSE06 single point (4 atoms, 432 k-points, spin-polarised): 27 s on 16 vCPUs (AMD EPYC)", "notes_on_the_results": {"notes": ["Its formation energy is from hcp Ru (space group P6_3/mmc), ω-Ti (space group P6/mmm, ferrimagnetic in the lowest state that our search found in HSE06, unlike the real metal; HSE06 puts this form 38 meV per atom lower than hcp Ti) and Ge (space group Fd-3m)."]}}, {"method": "HSE06", "program": "VASP 6.6.1", "values": {"formation energy": -0.969}, "notes_on_the_results": {"notes": ["Its formation energy is from hcp Ru (space group P6_3/mmc), ω-Ti (space group P6/mmm, antiferromagnetic in the lowest state that our search found in HSE06, unlike the real metal; HSE06 puts this form 54 meV per atom lower than hcp Ti) and Ge (space group Fd-3m)."]}}, {"method": "HSE06+D3", "program": "our DFT code", "values": {"formation energy": -1.076}, "vCPU_hours": 0.96, "longest_run": "Our DFT code, HSE06+D3 relaxation (4 atoms, 432 k-points, 4 steps): 52 s on 16 vCPUs (AMD EPYC)", "notes_on_the_results": {"notes": ["Its formation energy is from hcp Ru (space group P6_3/mmc), ω-Ti (space group P6/mmm, ferrimagnetic in the lowest state that our search found in HSE06+D3, unlike the real metal; HSE06+D3 puts this form 37 meV per atom lower than hcp Ti) and Ge (space group Fd-3m)."]}}, {"method": "HSEsol", "program": "our DFT code", "values": {"formation energy": -1.005}, "vCPU_hours": 1.1, "longest_run": "Our DFT code, HSEsol relaxation (4 atoms, 432 k-points, 5 steps): 1.8 min on 16 vCPUs (AMD EPYC)", "notes_on_the_results": {"notes": ["Its formation energy is from hcp Ru (space group P6_3/mmc), ω-Ti (space group P6/mmm, ferrimagnetic in the lowest state that our search found in HSEsol, unlike the real metal; HSEsol puts this form 27 meV per atom lower than hcp Ti) and Ge (space group Fd-3m)."]}}, {"method": "PBE0", "program": "our DFT code", "values": {}, "vCPU_hours": 1.1, "longest_run": "Our DFT code, PBE0 relaxation (4 atoms, 432 k-points, 5 steps): 2.1 min on 16 vCPUs (Intel Xeon)"}, {"method": "r²SCAN0", "program": "our DFT code", "values": {}, "vCPU_hours": 0.62, "longest_run": "Our DFT code, r²SCAN0 relaxation (4 atoms, 432 k-points, 4 steps): 30 s on 16 vCPUs (Intel Xeon)"}, {"method": "r²SCANh", "program": "our DFT code", "values": {}, "vCPU_hours": 0.7, "longest_run": "Our DFT code, r²SCANh relaxation (4 atoms, 432 k-points, 4 steps): 35 s on 16 vCPUs (Intel Xeon)"}], "the RPA": [{"method": "RPA", "program": "VASP 6.6.1", "structure_from": "r²SCAN", "qualified_as": {"formation energy": "from hcp Ti"}, "uncertainty_of_the_calculation": {"formation energy": 0.03, "cohesive energy": 0.21}, "notes": ["The RPA's orbitals, r²SCAN's and not PBEsol's, were chosen here partly because they matched measured energies and volumes slightly better, in tests that may have included this crystal."], "values": {"formation energy": -0.74, "cohesive energy": 6.14}}]}, "without_a_value": [{"methods": ["AFQMC on cohesion, on r²SCAN in our DFT code"], "why": "Our set-up doesn't run it: It takes no intermetallic compound of Ti, V, Zr or Nb with a metal of groups 8 to 10, since its walk, which has no constraint, lost its mean phase in all nine half-Heusler compounds of those that we tried. That goes by its ground state in r²SCAN, and not by the real crystal."}, {"methods": ["diffusion Monte Carlo on cohesion, on r²SCAN in our DFT code, using Quantum ESPRESSO 7.5 only for DFT steps"], "why": "It gave no result. The calculation failed on Ru₂TiGe in Fm-3m. It has almost no gap in LDA, whose orbitals this tool takes, and the tool is set up only for a clear one."}]}